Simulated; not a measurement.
{"formula": "Zn4O(AsO4)2", "space_group": "P2_1/c", "property": "point defect", "of": {"defect": "O vacancy", "site": ["O", "4e", 0.4947, 0.1742, 0.0087]}, "method": {"name": "r²SCAN supercell at one k-point, searched from several starting structures in PBEsol, corrected for its size, and set against HSE06's band edges", "program": "VASP 6.6.1, with our DFT code for the band edges and the permittivity, and pydefect 0.10.1 for the correction", "known_error": "Seven anion vacancies' levels were 0.6 eV from measured ones on average; formation energies were 0.5 eV off for Schottky and Frenkel pairs, nearly all in halides, and a like calculation of neutral oxygen vacancies was 0.8 eV off."}, "notes": ["The remaining notes are on the crystal's structure and ground state.", "The gap of an oxide of Zn, Cd, In or tetravalent Sn in r²SCAN is often half the real one."], "caution": "Some of these results are doubtful; see the notes after them.", "structure": {"cell": {"a": 9.798, "b": 8.184, "c": 10.41, "beta": 120.9}, "sites": [["Zn", "4e", 0.0162, 0.1927, 0.0059], ["Zn", "4e", 0.295, 0.7428, 0.9578], ["Zn", "4e", 0.3457, 0.1816, 0.5226], ["Zn", "4e", 0.3986, 0.0207, 0.8453], ["As", "4e", 0.0013, 0.5166, 0.2146], ["As", "4e", 0.3431, 0.5048, 0.7348], ["O", "4e", 0.022, 0.0001, 0.1363], ["O", "4e", 0.055, 0.6572, 0.8867], ["O", "4e", 0.1053, 0.1709, 0.4043], ["O", "4e", 0.1931, 0.5725, 0.2838], ["O", "4e", 0.2604, 0.6631, 0.6154], ["O", "4e", 0.278, 0.1799, 0.1547], ["O", "4e", 0.3246, 0.5244, 0.8869], ["O", "4e", 0.4545, 0.0147, 0.6927], ["O", "4e", 0.4947, 0.1742, 0.0087]], "relaxed_in": "r²SCAN", "starting_structure": "a measured one from the Crystallography Open Database"}, "values": {"host_band_gap_eV": 3.8, "stable_charges": [2, 0], "further_charges_may_be_stable": true, "transition_levels": [{"charges": "+2/0", "above_valence_band_eV": 2.66, "below_conduction_band_eV": 1.15}], "formation_energy_with_fermi_level_at_valence_band_top_eV": {"+2": -3.07, "+1": 0.04, "0": 2.24}, "formation_energy_with_fermi_level_in_mid_gap_eV": 0.73, "growth_for_these_energies": {"favours_the_defect": "most", "chemical_potentials_from_elements_at_0_K_eV": {"O": -1.6}, "in_equilibrium_with": ["solid Zn₃(AsO₄)₂ from the Materials Project", "solid Zn₃As₂O₆ from the Materials Project"]}, "opposite_growth": {"chemical_potentials_from_elements_at_0_K_eV": {"O": -1.1}, "in_equilibrium_with": ["O₂ gas at 1000 K and 1 bar"], "adds_to_formation_energy_eV": 0.5}, "capture_of_a_carrier": {"charge_before": 0, "captures": "hole", "zero_phonon_line_eV": 2.2, "relaxation_energy_eV": 1.26, "mean_phonon_energy_meV": 34, "huang_rhys_factor": 37.0, "classical_barrier_to_nonradiative_capture_eV": 0.18, "emission_peak_if_radiative_eV": 0.94, "emission_width_at_300_K_eV": 0.64}}, "ground_state": {"method": "r²SCAN", "program": "our DFT code", "energy_above_hull_meV_per_atom": 0, "magnetic_order": "none"}, "notes_on_the_results": {"notes": ["Charges from +2 to 0 were calculated, in a supercell of 120 atoms whose images lie 10.4 Å apart. There, at one mean-value k-point, away from Γ, VASP relaxed nine defect structures with PBEsol, and then, with r²SCAN, the best at each charge that the defect held. A relaxation stops, often at its first step in the second functional, once it is predicted to gain under 4 meV more in the first or 8 meV in the second, and that gain is counted. One that runs out of steps may have up to 50 meV left. The size correction (after Kumagai and Oba) uses a static permittivity of 8.8 to 14.5 by axis. Of three sites it is on the one that is lowest at a charge of +2, by 0.86 and 0.99 eV in PBEsol. Its other charges were started only there, and on another site its levels may differ. Of the nine sites that O has, only three were calculated.", "Aligned by the mean electrostatic potential, HSE06's valence-band top lies 0.90 eV below r²SCAN's, and its conduction-band bottom 0.44 eV above r²SCAN's, whose gap is 2.46 eV with the supercell's settings. Unless it is said below, a deep level stays put while those edges move, so its depth changes by that edge's shift.", "The level (+2/0) takes more than one electron at once (negative U), and there the charge +1 lies 0.45 eV higher.", "At a charge of +2, one Zn atom nearby moves 1.3 Å away from the site, and then has 4 O at 1.88 to 2.05 Å, while one other Zn atom moves 0.8 Å away from the site. At a charge of 0, its 4 nearest Zn (at first 1.93 to 2.08 Å away) move by up to 0.8 Å outwards and 0.5 Å inwards.", "At a charge of 0 the defect can capture a hole from the valence-band top, which frees 2.20 eV. The atoms then move, by 5.7 amu^½ Å in mass-weighted distance, and give 1.26 eV to phonons, so the emission peaks at 0.94 eV. Of that relaxation, 0.29 eV is the correction for the cell's size, mostly for the ions' polarisation beyond it. The motion and its forces are only those within the cell. By the forces that set off that motion, the phonons' mean energy is 34 meV, and so the Huang–Rhys factor is 37. That makes the band 0.49 eV wide at half its height in the cold, and 0.64 eV at 300 K. The two states' parabolas cross 0.18 eV up, which is the classical barrier to capture without light. Any error in HSE06's gap passes into these energies. This capture is at the level (+1/0), 2.20 eV above the valence-band top and 1.60 eV below the conduction-band bottom. That isn't among the levels above, since the state at a charge of +1 misses being stable by 0.45 eV where it comes nearest. In that state, with one unpaired electron and 46% of the atoms' spin on two Zn, its 4 nearest Zn (at first 1.93 to 2.08 Å away) move by up to 0.8 Å outwards and 0.3 Å inwards. Stiff modes rule the phonons' mean energy, so the Huang–Rhys factor is a lower bound. The hole is taken from its band's edge, though by this method it first traps itself in this crystal, by 0.85 eV, which would lower the zero-phonon line by as much. In our tests in GaN, this method's emission peaks were 0.15 to 0.9 eV too low.", "No run was made at a negative charge, since the search stops where PBEsol shows no level of the defect's own for more electrons, so such a state isn't ruled out.", "O₂ is taken as no richer than at 1000 K and 1 bar, and all else is at 0 K. With the Fermi level less than 1.54 eV above the valence-band top its energy is below zero, so it would form until it had pushed the Fermi level back.", "Only the nearest neighbours are listed, so longer bonds may be left out. HSE06 often makes so wide a gap too narrow, by a few tenths of an eV or, in the widest, by over 2 eV, so levels may lie further from one edge or both than is given, and one just inside the true gap may be missed. The edges' error also passes into the formation energies of charged states, and of those with a shallow or localised carrier.", "Another form of this crystal is 1 meV per atom lower, so this one may be unstable to a distortion that this supercell can't hold."]}, "run_times": {"this_property": ["Our DFT code, r²SCAN single point (60 atoms, 16 k-points): 12 s on 16 vCPUs (AMD EPYC).", "Our DFT code, HSE06 single point with band energies (60 atoms, 20 k-points, bands at 1 k-point): 49 min on 32 vCPUs (AMD EPYC).", "Our DFT code, r²SCAN single point with band energies (60 atoms, 36 k-points, bands at 4 k-points): 19 s on 16 vCPUs (AMD EPYC).", "Our DFT code, r²SCAN DFPT Γ-point phonons, permittivity and Born charges with their ground state (60 atoms, 24 k-points, further k-points of its own for the field's response): 12 min on 16 vCPUs (AMD EPYC).", "pydefect, finite-size charge corrections, 10 runs: 2 to 3 s each on 4 vCPUs, summing to 25 s.", "Its runs, timed or not, include those on the perfect crystal, and any on an element, but not those behind its hull of competing phases."]}}